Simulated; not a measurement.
{"formula": "KFe3(SeO4)2(OH)6", "space_group": "R-3m", "property": "relaxed structure and formation energy", "method": {"name": "r²SCAN+U (U = 2.5 eV on Fe)", "program": "dft", "known_error": "On oxides and halides with a U in our tests, it missed measured formation enthalpies by 0.03 eV per atom and volumes by 1% on average. Its competing phases and elements may have used one too. Put on one zero, their energies agreed within 0.13 meV per atom in nine of ten, but about one magnetic run in fifty ended in another state."}, "notes": ["A learned potential took the relaxation's first steps, and DFT finished it. No distortion of lower symmetry was looked for, except any that an order of spins or orbitals brings, so the crystal may be unstable against one.", "The hull is built from a list of measured and predicted phases of these elements, in the same method. Most of those were relaxed by a learned potential and then loosely by DFT, which in a few left the potential's cell as it was.", "The energies of the metals with a U, and of O₂, F₂ and Cl₂, each have a shift that is fitted to measured formation enthalpies.", "The formation energy leaves out zero-point energy, which matters with so much hydrogen.", "A label such as O1 counts that element's sites, in the structure's order.", "The formation energy is relative to bcc K, Fe's fitted energy, H₂ molecules, trigonal Se and O₂'s fitted energy.", "Our list of phases has no other structure of this formula, so none was compared.", "In our tests on oxides, the gap in r²SCAN with a U missed measured ones by 0.5 eV on average, and was about as often too wide as too narrow.", "r²SCAN+U can choose the wrong magnetic order, or give one to a crystal that really has none."], "caution": "Some of these results are doubtful; see the notes after them.", "values": {"formation_energy_eV_per_atom": -1.305, "energy_above_hull_meV_per_atom": 0, "band_gap_eV": 2.22, "gap_is_direct": false, "least_direct_gap_eV": 2.37, "density_g_per_cm3": 3.54, "volume_Å3_per_atom": 10.73, "magnetic_order": "ferrimagnetic", "kind_of_order_is_decided_in_this_method": false, "net_moment_μB_per_formula_unit": 5.0, "dimensions_of_bonding": 3, "is_polar": false, "nearest_neighbours_Å": {"H–O": 0.97, "Se–O": 1.63, "Fe–O": 1.99, "K–O": 2.89}, "neighbours": {"K": "12 O (6 at 2.89 and 6 at 2.93 Å) [distorted KO₁₂ icosahedron]", "Fe": "6 O (4 at 1.99 and 2 at 2.07 Å) [FeO₆ octahedron]", "H": "1 O at 0.97 Å, facing 1 O at 1.94 Å (O–H···O 180°)", "Se": "4 O (1 at 1.63 and 3 at 1.65 Å) [SeO₄ tetrahedron]", "O1": "1 Se at 1.63 Å", "O2": "1 Se at 1.65 Å, 1 Fe at 2.07 Å (Se–O–Fe 126°) and 1 K at 2.89 Å", "O3": "1 H at 0.97 Å, 2 Fe at 1.99 Å (Fe–O–Fe 137°) and 1 K at 2.93 Å"}, "shortest_distances_of_other_pairs_Å": {"K–Fe": 3.62, "Fe–Fe": 3.71}, "lowest_mixture_of_other_formulas": [{"formula": "KFe(SeO4)2", "space_group": "C2/m", "share_of_atoms": 0.462, "formation_energy_eV_per_atom": -1.239, "structure_is_from": "Alexandria"}, {"formula": "FeO(OH)", "space_group": "Pnma", "share_of_atoms": 0.308, "formation_energy_eV_per_atom": -1.488, "structure_is_from": "the Materials Project"}, {"formula": "H2O", "space_group": "Cmc2_1", "share_of_atoms": 0.231, "formation_energy_eV_per_atom": -1.094, "structure_is_from": "the Materials Project"}], "energy_above_that_mixture_meV_per_atom": -22}, "measured": ["Measured at 183 K: a = 7.390 Å and c = 17.498 Å (Bartlett and Nocera, Journal of the American Chemical Society, 2005; COD 4111759). The relaxed volume is 1.1% larger. In the measured cell, the relaxed fractional coordinates put every atom within 0.07 Å of its measured place.", "Measured: volume 10.61 Å³/atom (183 K, diffraction)."], "structure": {"cell": {"a": 7.427, "c": 17.516}, "sites": [["K", "3a", 0, 0, 0], ["Fe", "9d", 0.5, 0, 0.5], ["H", "18h", 0.1383, 0.8617, 0.55], ["Se", "6c", 0, 0, 0.312], ["O", "6c", 0, 0, 0.4052], ["O", "18h", 0.121, 0.879, 0.7199], ["O", "18h", 0.1258, 0.8742, 0.1393]], "relaxed_in": "r²SCAN+U (U = 2.5 eV on Fe)", "before_relaxation": {"source": "a measured one from the Crystallography Open Database", "space_group": "R-3m", "cell": {"a": 7.39, "c": 17.498}, "sites": [["K", "3a", 0, 0, 0], ["Fe", "9d", 0.5, 0, 0.5], ["H", "18h", 0.1403, 0.8597, 0.5537], ["Se", "6c", 0, 0, 0.3115], ["O", "6c", 0, 0, 0.4036], ["O", "18h", 0.1205, 0.8795, 0.7208], ["O", "18h", 0.1258, 0.8742, 0.1387]]}}, "notes_on_the_results": {"notes": ["Through its 6 O, Fe shares corners with 4 Fe (Fe–O–Fe 137°) and 2 Se. Through its 4 O, Se shares corners with 3 Fe. That count leaves out K.", "The relaxed crystal is itself among the listed phases, and the Materials Project or the COD lists a sample in its space group.", "The magnetic order is undecided, since the lowest states are too close to rank with confidence.", "The gap depends on the order: in r²SCAN+U and on the same k-points, another state, with opposed spins and no net moment, has a gap that is 0.34 eV wider.", "A non-collinear magnetic order, of which none was calculated, is likely to be lower.", "In its magnetic order, a distortion shifts atoms by up to 0.01 Å, which is averaged out in the structure that is given.", "Occupations of the d shells' natural orbitals, out of 1 for each spin, with U = 2.5 eV on Fe: Fe, majority 1.00 × 3, 0.99 × 2 and minority 0.27, 0.22, 0.10, 0.09, 0.04.", "The band gap runs from the top of the valence bands at the zone-boundary point k = (0, 0.5, 1) in the majority spin to the bottom of the conduction bands at the zone-boundary point k = (0.5, 0, 0.5) in the other. The least direct gap within one spin lies at the zone-boundary point k = (0, 0.5, 1). Here k is in the reciprocal axes of the conventional cell."]}, "run_times": {"relaxation_and_ground_state": ["r²SCAN+U single point, 5 runs (26 atoms): from 11 s (50 k-points, light settings) to 20 s (50 k-points, spin-polarised) on 4 vCPUs (AMD EPYC), summing to 77 s.", "r²SCAN+U single point, 9 runs (spin-polarised): from 8 s (26 atoms, 50 k-points, light settings) to 85 s (52 atoms, 108 k-points) on 16 vCPUs (AMD EPYC), summing to 3.8 min.", "r²SCAN+U relaxation, 4 runs (spin-polarised): from 11 s (26 atoms, 3×3×3 k-mesh, 7 steps) to 46 s (52 atoms, 24 k-points, 6 steps) on 16 vCPUs (AMD EPYC), summing to 1.7 min.", "r²SCAN+U search for the lowest filling of the orbitals (26 atoms, 2×2×2 k-mesh, spin-polarised, light settings): 30 s on 4 vCPUs (AMD EPYC).", "r²SCAN+U single point with band energies, 2 runs (26 atoms, 6×6×6 k-mesh, spin-polarised): 32 s (bands at 36 k-points) and 36 s (bands at 77 k-points) on 16 vCPUs (AMD EPYC).", "Together these used 1.9 vCPU-hours."]}}